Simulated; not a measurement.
{"material": "P-3m1 PtSe₂(0001) on P-4m2 InGaAs₂(100) [zincblende (110)]", "family": "metals on semiconductors and insulators", "design": {"substrate": "InGaAs2", "film": "PtSe2", "fit": 1}, "method": "One abrupt interface between two stoichiometric slabs in vacuum, at 0 K, with the film strained to the substrate. Indices are on the axes of each space group's standard setting. Each crystal was relaxed beforehand in r²SCAN+rVV10 in VASP. The learned potential PET-MAD ranked its faces and endings, and with D3 chose the arrangement, and but for magnetic metals and some other magnets set the film's thinning and inner displacements and each slab's far face, which DFT holds as they are. r²SCAN+rVV10 in our DFT code (PAW, 480 eV, dipole correction) relaxed up to 6 Å on each side of the interface, and the same atoms of each slab alone, for up to three pairs of endings. The values are those of the pair with the highest work of separation less the cost of its two cuts, which is the potential's less what the bare slabs gain in DFT. Band edges are those of the unstrained bulk crystals in HSE06, plus any spin–orbit shift from r²SCAN in VASP, lined up by the atoms' potentials in each slab's middle, and followed to the interface along any field there.", "check_against_measurements": {"summary": "The barriers were compared with published measurements on 249 pairs, whatever face was measured and with a pair's two barriers related by its measured gap, and were 0.45 eV off for electrons and 0.53 for holes (root mean square), with the largest misses on wide gaps. Their differences between two substrates under one metal beat predicting none, though for electrons only narrowly without the gaps of over 5 eV, but those between two metals on one substrate didn't: they were 0.44 eV off against 0.38, though 70% of those measured at 0.2 eV or more had the right sign. The works were compared with those of 62 pairs, mostly from liquid drops on ceramics or glass and then raised by 28% (the median by which the solid metals' calculated surface energies exceed their liquids' measured surface tensions), and were 0.76 J/m² too high on average, most of all on nitrides, SiC and diamond, and their differences were worse than predicting none (1.04 against 0.54 J/m²). The dipole is unchecked. Where two metals' barriers were calculated to differ by 0.65 eV or more, the measured difference was typically a third of that, so a ranking of metals is the calculation's, and may not hold in real contacts. The 25 electron barriers that were calculated at 0.6 eV or less, with 1.5 eV or more for holes, were 0.5 eV too low on average. About a fifth of the library was added after this comparison: most of its magnets, ordered alloys and semimetals, every crystal of over 24 atoms, and those with Pr, Nd or a noble gas. Eleven electron barriers with those metals, seven of them Cr's, were then 0.77 eV off, or 0.43 without Cr on BN, which was 2.2 eV too low. Three more were stopped unfinished.", "properties": {"electron barrier": {"bar": "missed, with an error in a change of substrate of 0.63 eV, against a bar of 0.40 and 1.31 for predicting no change", "least_change_taken_as_resolved": "0.65 eV"}, "hole barrier": {"bar": "missed, with an error in a change of substrate of 0.80 eV, against a bar of 0.40 and 1.71 for predicting no change", "least_change_taken_as_resolved": "0.8 eV"}}, "failed": {"a barrier's change between two metals on one substrate": "an error of 0.44 eV, against a bar of 0.40 and 0.38 for predicting no change", "work of separation": "an error in a change of 1.04 J/m², against a bar of 0.45 and 0.54 for predicting no change"}}, "known_limit": "Against measurements of liquid metals on crystals with a gap, this method's works of separation did worse than predicting no change. They are those of ideal, clean faces, and can be many times the measured ones, above all on diamond, SiC and nitrides.", "warnings": ["Under this face, InGaAs₂'s ordered cell has planes with unlike shares of In and Ga, where a random alloy's are alike. So its bare levels and the values belong to this ordering and ending, and needn't be the alloy's.", "InGaAs₂ is a small ordered cell, which stands for a crystal whose mixed atoms are usually disordered. Its gap and band edges may differ from a random one's by a few tenths of an eV.", "Nothing tests how far the two crystals would react in time, or whether this interface could be grown. Other faces, endings or oxygen contents can give very different values."], "caution": "Some of these results are doubtful; see the notes after them.", "substrate": {"formula": "InGaAs2", "space_group": "P-4m2", "lattice_lengths_A": [4.129, 4.129, 5.929], "face": "(100)", "cells_in_the_ending": 1, "outer_planes_before_relaxing": "InAs, GaAs at 2.1 Å", "on_the_relaxed_bare_face": "each element's outermost atom lies at a depth of 0.0 Å for As, 0.6 Å for In and 2.2 Å for Ga", "hse06_gap_eV": 0.56, "r2scan_rvv10_gap_without_spin_orbit_coupling_eV": 0.33, "spin_orbit_coupling_included": true, "bare_ionisation_energy_eV": 4.94, "bare_electron_affinity_eV": 4.38}, "film": {"formula": "PtSe2", "space_group": "P-3m1", "lattice_lengths_A": [3.73, 3.73, 5.346], "face": "(0001)", "cells_in_the_ending": 1, "outer_planes_before_relaxing": "Se, Pt at 1.3 Å, Se at 2.6 Å", "on_the_relaxed_bare_face": "each element's outermost atom lies at a depth of 0.0 Å for Se and 1.3 Å for Pt", "note": "The lattice lengths are the unstrained crystal's, and the bare levels the strained film's.", "bare_work_function_eV": 4.94}, "fit": "10 cells of PtSe₂(0001) on 5 of InGaAs₂(100), with [14-50] along [02-1], in 122.4 Å² and 210 atoms; the film is strained by +4.8% and −3.1% in the plane and −0.8% along its normal", "values": {"electron_barrier_eV": 0.34, "hole_barrier_eV": 0.22, "work_of_separation_J_per_m2": 0.29, "shortest_distance_across_A": 3.07, "interface_dipole_eV": 0.23}, "standard_errors": {"electron_barrier_eV": 0.08, "hole_barrier_eV": 0.08, "interface_dipole_eV": 0.08}, "definitions": {"electron_barrier_eV": "The substrate's conduction edge less the Fermi level.", "hole_barrier_eV": "The Fermi level less the substrate's valence edge.", "work_of_separation_J_per_m2": "The energy to part the interface into two relaxed slabs, with the film still strained.", "shortest_distance_across_A": "The shortest distance between an atom of the substrate and one of the film.", "interface_dipole_eV": "How far joining raises the film's levels against the substrate's, from where a common vacuum level puts them.", "standard_errors": "Rough allowances for tied endings, a field in a slab, charge in r²SCAN's bands or a semimetal's gap on the k-mesh. They aren't statistical, and leave out the method's own error."}, "search": ["the learned potential PET-MAD, with D3's dispersion, relaxed 32 placings of 2 pairs of endings, and has a work of separation of 0.31 J/m² for this one", "InGaAs₂ ends, before relaxing and in one cell of its face, in InAs, GaAs at 2.1 Å", "PtSe₂ ends, before relaxing and in one cell of its face, in Se, Pt at 1.3 Å, Se at 2.6 Å", "InGaAs₂'s indices are on its ordered cell's axes, and its (100) is the (110) face of its parent zincblende"], "other_endings": ["in the same DFT with InGaAs₂ ending in GaAs, InAs at 2.1 Å, which ranks 0.05 J/m² behind: electron barrier 0.08 eV, hole barrier 0.48 eV, dipole +0.25 eV and work of separation 0.24 J/m², with a bare ionisation energy of 5.18 eV for InGaAs₂ and Se–As nearest across (its joined cell's furthest atom, of Ga, moved 0.62 Å; less sure, for charge in r²SCAN's own bands)"], "bonding": "shortest distance across 3.07 Å (Se–As, the film's atom first); contacts within 1.17 times their covalent radii and 0.7 Å of both atoms' shortest: none", "structure": {"cell_A": [[-8.257, 5.929, 0.0], [-4.129, -11.858, 0.0], [0.0, 0.0, 53.76]], "symbols": "Ga As In As Ga As In As Ga As In As Ga As In As Ga As In As Ga As In As Ga As In As Ga As In As Ga As In As Ga As In As Ga As In As Ga As In As Ga As In As Ga As In As Ga As In As Ga As In As Ga As In As Ga As In As Ga As In As Ga As In As Ga As In As Ga As In As Ga As In As Ga As In As Ga As In As Ga As In As Ga As In As Ga As In As Ga As In As Ga As In As Se Pt Se Se Pt Se Se Pt Se Se Pt Se Se Pt Se Se Pt Se Se Pt Se Se Pt Se Se Pt Se Se Pt Se Se Pt Se Se Pt Se Se Pt Se Se Pt Se Se Pt Se Se Pt Se Se Pt Se Se Pt Se Se Pt Se Se Pt Se Se Pt Se Se Pt Se Se Pt Se Se Pt Se Se Pt Se Se Pt Se Se Pt Se Se Pt Se Se Pt Se Se Pt Se", "substrate_atoms": 120, "positions_from_the_learned_potential_A": [[-6.2, -3.36, 8.13], [-8.26, -4.46, 7.36], [-8.26, -5.9, 9.59], [-6.19, -1.58, 9.79], [-6.19, -2.98, 11.83], [-8.26, -4.36, 11.76], [-8.26, -5.93, 13.87], [-6.19, -1.6, 13.87], [-6.19, -2.96, 15.93], [-8.26, -4.33, 15.93], [-8.26, -5.93, 17.99], [-6.19, -1.6, 17.99], [-6.19, -2.96, 20.06], [-8.26, -4.33, 20.06], [-8.26, -5.93, 22.12], [-6.19, -1.6, 22.12], [-6.19, -2.96, 24.19], [-8.26, -4.33, 24.19], [-8.26, -5.92, 26.26], [-6.18, -1.58, 26.21], [-6.16, -2.9, 28.3], [-8.26, -4.25, 28.31], [-8.31, -6.25, 29.95], [-6.15, -1.81, 30.5], [-6.2, 2.57, 8.13], [-8.26, 1.47, 7.36], [-8.26, 0.03, 9.59], [-6.19, 4.35, 9.79], [-6.19, 2.94, 11.83], [-8.26, 1.56, 11.76], [-8.26, 0.0, 13.87], [-6.19, 4.33, 13.87], [-6.19, 2.96, 15.93], [-8.26, 1.6, 15.93], [-8.26, 0.0, 17.99], [-6.19, 4.33, 17.99], [-6.19, 2.96, 20.06], [-8.26, 1.6, 20.06], [-8.26, 0.0, 22.12], [-6.19, 4.33, 22.12], [-6.19, 2.96, 24.19], [-8.26, 1.6, 24.19], [-8.27, 0.01, 26.25], [-6.2, 4.33, 26.24], [-6.2, 2.99, 28.33], [-8.26, 1.61, 28.35], [-8.25, -0.38, 30.02], [-6.18, 4.1, 30.5], [-2.07, -3.36, 8.13], [-4.13, -4.46, 7.36], [-4.13, -5.9, 9.59], [-2.07, -1.58, 9.79], [-2.06, -2.98, 11.83], [-4.13, -4.36, 11.76], [-4.13, -5.93, 13.87], [-2.06, -1.6, 13.87], [-2.06, -2.96, 15.93], [-4.13, -4.33, 15.93], [-4.13, -5.93, 17.99], [-2.06, -1.6, 17.99], [-2.06, -2.96, 20.06], [-4.13, -4.33, 20.06], [-4.13, -5.93, 22.12], [-2.06, -1.6, 22.12], [-2.06, -2.96, 24.19], [-4.13, -4.33, 24.19], [-4.13, -5.93, 26.24], [-2.05, -1.6, 26.24], [-2.05, -2.91, 28.34], [-4.11, -4.29, 28.31], [-4.15, -6.25, 29.99], [-2.03, -1.79, 30.52], [-6.2, -9.29, 8.13], [-4.13, 1.47, 7.36], [-4.13, 0.03, 9.59], [-6.19, -7.51, 9.79], [-6.19, -8.91, 11.83], [-4.13, 1.56, 11.76], [-4.13, 0.0, 13.87], [-6.19, -7.53, 13.87], [-6.19, -8.89, 15.93], [-4.13, 1.6, 15.93], [-4.13, 0.0, 17.99], [-6.19, -7.53, 17.99], [-6.19, -8.89, 20.06], [-4.13, 1.6, 20.06], [-4.13, 0.0, 22.12], [-6.19, -7.53, 22.12], [-6.19, -8.89, 24.19], [-4.13, 1.6, 24.19], [-4.11, 0.02, 26.28], [-6.19, -7.54, 26.26], [-6.2, -8.86, 28.38], [-4.13, 1.62, 28.37], [-4.09, -0.25, 30.19], [-6.24, -7.64, 30.53], [-10.33, -3.36, 8.13], [-4.13, -10.39, 7.36], [-4.13, -11.83, 9.59], [-10.32, -1.58, 9.79], [-10.32, -2.98, 11.83], [-4.13, -10.29, 11.76], [0.0, 0.0, 13.87], [-10.32, -1.6, 13.87], [-10.32, -2.96, 15.93], [-4.13, -10.26, 15.93], [0.0, 0.0, 17.99], [-10.32, -1.6, 17.99], [-10.32, -2.96, 20.06], [-4.13, -10.26, 20.06], [0.0, 0.0, 22.12], [-10.32, -1.6, 22.12], [-10.32, -2.96, 24.19], [-4.13, -10.26, 24.19], [-4.13, -11.83, 26.29], [-10.33, -1.61, 26.24], [-10.35, -2.92, 28.36], [-4.14, -10.25, 28.41], [-8.23, 5.65, 30.23], [-10.36, -1.78, 30.55], [-5.35, -10.01, 46.4], [-6.9, -8.46, 45.11], [-3.48, 1.38, 43.83], [-5.5, -10.17, 41.15], [-7.04, -8.62, 39.86], [-3.63, 1.23, 38.57], [-5.66, -10.35, 35.86], [-7.18, -8.79, 34.57], [-3.83, 1.04, 33.24], [-9.89, -5.26, 46.4], [-11.44, -3.72, 45.11], [-12.15, -5.73, 43.83], [-10.04, -5.42, 41.15], [-11.58, -3.87, 39.86], [-12.3, -5.88, 38.57], [-10.18, -5.63, 35.9], [-11.72, -4.05, 34.63], [-0.07, -0.1, 33.27], [-8.66, 4.22, 46.4], [-1.94, -0.16, 45.11], [-2.66, -2.18, 43.83], [-8.81, 4.06, 41.15], [-2.09, -0.32, 39.86], [-2.8, -2.32, 38.57], [-0.7, -1.97, 35.87], [-2.27, -0.48, 34.55], [-3.03, -2.55, 33.37], [-3.29, -4.08, 46.4], [-4.83, -2.53, 45.11], [-5.55, -4.55, 43.83], [-3.44, -4.24, 41.15], [-4.98, -2.69, 39.86], [-5.69, -4.7, 38.57], [-3.59, -4.4, 35.95], [-5.15, -2.86, 34.71], [-5.83, -4.85, 33.37], [-6.18, -6.45, 46.4], [-7.72, -4.91, 45.11], [-8.44, -6.92, 43.83], [-6.33, -6.61, 41.15], [-7.87, -5.06, 39.86], [-8.58, -7.07, 38.57], [-6.47, -6.82, 35.91], [-8.01, -5.24, 34.66], [-8.7, -7.22, 33.33], [-4.94, 3.04, 46.4], [-6.48, 4.58, 45.11], [-7.2, 2.57, 43.83], [-5.09, 2.88, 41.15], [-6.63, 4.43, 39.86], [-7.34, 2.42, 38.57], [-5.23, 2.75, 35.86], [-6.77, 4.26, 34.56], [-7.54, 2.22, 33.31], [-7.83, 0.67, 46.4], [-9.37, 2.21, 45.11], [-10.09, 0.2, 43.83], [-7.98, 0.51, 41.15], [-9.52, 2.06, 39.86], [-10.23, 0.05, 38.57], [-8.12, 0.36, 35.94], [-1.42, -4.03, 34.66], [-2.12, -6.03, 33.4], [-10.72, -1.71, 46.4], [-4.01, -6.09, 45.11], [-4.72, -8.1, 43.83], [-10.87, -1.86, 41.15], [-4.15, -6.24, 39.86], [-4.86, -8.25, 38.57], [-2.8, -7.98, 35.95], [-4.3, -6.42, 34.65], [-4.97, -8.44, 33.34], [-4.11, -0.52, 46.4], [-5.66, 1.02, 45.11], [-6.37, -0.99, 43.83], [-4.26, -0.68, 41.15], [-5.8, 0.87, 39.86], [-6.52, -1.14, 38.57], [-4.4, -0.81, 35.91], [-5.97, 0.71, 34.63], [-6.72, -1.32, 33.44], [-7.0, -2.89, 46.4], [-8.55, -1.35, 45.11], [-9.26, -3.36, 43.83], [-7.15, -3.05, 41.15], [-8.69, -1.5, 39.86], [-9.41, -3.51, 38.57], [-7.34, -3.22, 35.99], [-8.86, -1.67, 34.7], [-9.53, -3.69, 33.37]], "relaxed_positions_A": [[-6.2, -3.36, 8.13], [-8.26, -4.46, 7.36], [-8.26, -5.9, 9.59], [-6.19, -1.58, 9.79], [-6.19, -2.98, 11.83], [-8.26, -4.36, 11.76], [-8.26, -5.93, 13.87], [-6.19, -1.6, 13.87], [-6.19, -2.96, 15.93], [-8.26, -4.33, 15.93], [-8.26, -5.93, 17.99], [-6.19, -1.6, 17.99], [-6.19, -2.96, 20.06], [-8.26, -4.33, 20.06], [-8.26, -5.93, 22.12], [-6.19, -1.6, 22.12], [-6.19, -2.96, 24.19], [-8.26, -4.33, 24.19], [-8.25, -5.92, 26.26], [-6.19, -1.58, 26.21], [-6.16, -2.9, 28.28], [-8.26, -4.26, 28.31], [-8.31, -6.25, 29.95], [-6.16, -1.81, 30.47], [-6.2, 2.57, 8.13], [-8.26, 1.47, 7.36], [-8.26, 0.03, 9.59], [-6.19, 4.35, 9.79], [-6.19, 2.94, 11.83], [-8.26, 1.56, 11.76], [-8.26, 0.0, 13.87], [-6.19, 4.33, 13.87], [-6.19, 2.96, 15.93], [-8.26, 1.6, 15.93], [-8.26, 0.0, 17.99], [-6.19, 4.33, 17.99], [-6.19, 2.96, 20.06], [-8.26, 1.6, 20.06], [-8.26, 0.0, 22.12], [-6.19, 4.33, 22.12], [-6.19, 2.96, 24.19], [-8.26, 1.6, 24.19], [-8.27, 0.01, 26.25], [-6.19, 4.33, 26.24], [-6.2, 2.99, 28.32], [-8.27, 1.61, 28.34], [-8.26, -0.37, 30.01], [-6.18, 4.09, 30.49], [-2.07, -3.36, 8.13], [-4.13, -4.46, 7.36], [-4.13, -5.9, 9.59], [-2.07, -1.58, 9.79], [-2.06, -2.98, 11.83], [-4.13, -4.36, 11.76], [-4.13, -5.93, 13.87], [-2.06, -1.6, 13.87], [-2.06, -2.96, 15.93], [-4.13, -4.33, 15.93], [-4.13, -5.93, 17.99], [-2.06, -1.6, 17.99], [-2.06, -2.96, 20.06], [-4.13, -4.33, 20.06], [-4.13, -5.93, 22.12], [-2.06, -1.6, 22.12], [-2.06, -2.96, 24.19], [-4.13, -4.33, 24.19], [-4.13, -5.93, 26.24], [-2.05, -1.6, 26.24], [-2.05, -2.91, 28.33], [-4.11, -4.29, 28.31], [-4.15, -6.25, 29.99], [-2.04, -1.8, 30.51], [-6.2, -9.29, 8.13], [-4.13, 1.47, 7.36], [-4.13, 0.03, 9.59], [-6.19, -7.51, 9.79], [-6.19, -8.91, 11.83], [-4.13, 1.56, 11.76], [-4.13, 0.0, 13.87], [-6.19, -7.53, 13.87], [-6.19, -8.89, 15.93], [-4.13, 1.6, 15.93], [-4.13, 0.0, 17.99], [-6.19, -7.53, 17.99], [-6.19, -8.89, 20.06], [-4.13, 1.6, 20.06], [-4.13, 0.0, 22.12], [-6.19, -7.53, 22.12], [-6.19, -8.89, 24.19], [-4.13, 1.6, 24.19], [-4.11, 0.02, 26.27], [-6.19, -7.54, 26.25], [-6.2, -8.86, 28.36], [-4.13, 1.62, 28.37], [-4.1, -0.26, 30.17], [-6.24, -7.66, 30.52], [-10.33, -3.36, 8.13], [-4.13, -10.39, 7.36], [-4.13, -11.83, 9.59], [-10.32, -1.58, 9.79], [-10.32, -2.98, 11.83], [-4.13, -10.29, 11.76], [0.0, 0.0, 13.87], [-10.32, -1.6, 13.87], [-10.32, -2.96, 15.93], [-4.13, -10.26, 15.93], [0.0, 0.0, 17.99], [-10.32, -1.6, 17.99], [-10.32, -2.96, 20.06], [-4.13, -10.26, 20.06], [0.0, 0.0, 22.12], [-10.32, -1.6, 22.12], [-10.32, -2.96, 24.19], [-4.13, -10.26, 24.19], [-4.13, -11.84, 26.28], [-10.33, -1.61, 26.24], [-10.35, -2.92, 28.34], [-4.14, -10.25, 28.4], [-8.22, 5.63, 30.18], [-10.36, -1.8, 30.53], [-5.36, -9.98, 46.4], [-6.9, -8.44, 45.1], [-3.49, 1.41, 43.82], [-5.51, -10.14, 41.14], [-7.05, -8.59, 39.85], [-3.63, 1.26, 38.56], [-5.67, -10.35, 35.86], [-7.18, -8.79, 34.57], [-3.82, 1.03, 33.25], [-9.9, -5.24, 46.4], [-11.45, -3.69, 45.1], [-12.16, -5.71, 43.82], [-10.05, -5.4, 41.14], [-11.59, -3.85, 39.85], [-12.3, -5.86, 38.56], [-10.19, -5.63, 35.91], [-11.73, -4.05, 34.64], [-0.06, -0.09, 33.27], [-8.66, 4.25, 46.4], [-1.95, -0.14, 45.1], [-2.67, -2.15, 43.82], [-8.81, 4.09, 41.14], [-2.1, -0.29, 39.85], [-2.81, -2.3, 38.56], [-0.69, -1.98, 35.87], [-2.26, -0.49, 34.56], [-3.02, -2.56, 33.37], [-3.3, -4.05, 46.4], [-4.84, -2.51, 45.1], [-5.56, -4.52, 43.82], [-3.45, -4.21, 41.14], [-4.99, -2.66, 39.85], [-5.7, -4.67, 38.56], [-3.59, -4.4, 35.97], [-5.15, -2.86, 34.72], [-5.84, -4.85, 33.38], [-6.19, -6.42, 46.4], [-7.73, -4.88, 45.1], [-8.45, -6.89, 43.82], [-6.34, -6.58, 41.14], [-7.88, -5.03, 39.85], [-8.59, -7.04, 38.56], [-6.47, -6.82, 35.92], [-8.02, -5.24, 34.69], [-8.7, -7.21, 33.32], [-4.95, 3.06, 46.4], [-6.49, 4.61, 45.1], [-7.21, 2.59, 43.82], [-5.1, 2.9, 41.14], [-6.64, 4.45, 39.85], [-7.35, 2.45, 38.56], [-5.24, 2.76, 35.86], [-6.77, 4.26, 34.56], [-7.53, 2.21, 33.31], [-7.84, 0.69, 46.4], [-9.38, 2.24, 45.1], [-10.1, 0.22, 43.82], [-7.99, 0.53, 41.14], [-9.53, 2.08, 39.85], [-10.24, 0.07, 38.56], [-8.11, 0.36, 35.96], [-1.42, -4.04, 34.68], [-2.13, -6.03, 33.4], [-10.73, -1.68, 46.4], [-4.01, -6.07, 45.1], [-4.73, -8.08, 43.82], [-10.88, -1.84, 41.14], [-4.16, -6.22, 39.85], [-4.87, -8.23, 38.56], [-2.8, -7.98, 35.96], [-4.31, -6.42, 34.67], [-4.97, -8.44, 33.34], [-4.12, -0.49, 46.4], [-5.66, 1.05, 45.1], [-6.38, -0.96, 43.82], [-4.27, -0.65, 41.14], [-5.81, 0.9, 39.85], [-6.52, -1.11, 38.56], [-4.39, -0.82, 35.91], [-5.97, 0.71, 34.64], [-6.72, -1.33, 33.45], [-7.01, -2.87, 46.4], [-8.56, -1.32, 45.1], [-9.27, -3.34, 43.82], [-7.16, -3.02, 41.14], [-8.7, -1.48, 39.85], [-9.41, -3.48, 38.56], [-7.35, -3.22, 36.01], [-8.86, -1.67, 34.72], [-9.53, -3.69, 33.38]], "largest_force_eV_per_A": 0.025}, "notes_on_the_results": {"warnings": ["PtSe₂ has few states at its Fermi level, which its faces, strain or doping can therefore move, and it's calculated without spin–orbit coupling. On this k-mesh its slab shows a gap of 0.16 eV, within which that level is unsure, and the standard errors allow half of it.", "The calculated cell of PtSe₂ differs in shape from its measured one by over 5%, so the fit and the strains may not be the real crystal's."]}, "run_times": ["structure search with the learned potential PET-MAD and D3 (210 atoms): 409 s on 16 vCPUs (AMD EPYC).", "r²SCAN+rVV10 potentials and edges of a bulk crystal in our DFT code (4 atoms): 6 s on 16 vCPUs (AMD EPYC).", "HSE06 band edges of a bulk crystal in our DFT code (4 atoms): 7 s on 16 vCPUs (AMD EPYC).", "r²SCAN+rVV10 relaxation of a slab in our DFT code, 5 runs (90 to 210 atoms): 88 to 1,126 s each on 16 vCPUs (AMD EPYC).", "r²SCAN+rVV10 single point of a slab in our DFT code, 2 runs (210 atoms): 1,029 to 1,196 s each on 60 vCPUs (AMD EPYC, Intel Xeon).", "r²SCAN+rVV10 single point of a slab in our DFT code, 3 runs (90 to 120 atoms): 200 to 415 s each on 16 vCPUs (AMD EPYC)."]}